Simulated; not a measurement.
{"film": "Rh", "face": "Rh(111)", "precursor": "Rh(CH2CHCH2)3", "co_reactants": ["O2", "CH3OH"], "about": "A calculated cycle of thermal atomic layer deposition (ALD), in growth on one face of the film itself, so it says nothing of nucleation on another material. Its values are calculated, and use a measurement only where they say so. The precursor and the process may never have been tried, and volatility wasn't calculated. * marks an adsorbed species, (g) a gas and (s) a solid. Formulas show which atoms are joined, and no multiple bonds.", "caveat": "In rev-vdW-DF2's tests of this slab with Cl, CO and an adatom, a finer k-mesh than the energies' moved an energy of adsorption by up to 0.01 eV (0.6%), a wider cell (where the site was the same) by 0.04 eV (2.1%), and more held layers by 0.06 eV (3.0%), where the percentages are of those energies' mean size. The clean slab has no moment in rev-vdW-DF2, but r²SCAN+rVV10 has a magnetic state that is 3 meV an atom lower, which isn't used.", "series": ["Thermal ALD on Rh(111) with O2 and then CH3OH, in which the metal's precursor changes", "Thermal ALD on Rh(111) from Rh(CH2CHCH2)3, in which the co-reactant changes", "Thermal ALD from Rh(CH2CHCH2)3 and O2 and then CH3OH, in which the film or its face changes"], "conditions": "Rh(CH2CHCH2)3 at 10 Pa for 2 s, then O2 at 100 Pa for 10 s, then CH3OH at 100 Pa for 10 s, each followed by 5 s in vacuum.", "method": {"slab": "The slab was cut from the crystal at rev-vdW-DF2's lattice (a = 3.811 Å), and is 6.6 Å thick, with its lowest 50% of atoms held.", "dft": "Plane-wave PAW DFT in our DFT code. Each adsorbed fragment and each step was calculated alone on a slab about 11 to 14 Å wide. Learned potentials proposed poses and paths, and rev-vdW-DF2 gave the structures and the adsorbates' harmonic vibrations. r²SCAN+rVV10, optB88-vdW and RPBE are single points on those. optB88-vdW is close kin to rev-vdW-DF2, so their agreement shows little. RPBE has no dispersion, and can leave a molecule unbound on those structures, which acts as a false barrier to its landing, so its kinetics means little for bulky precursors.", "network": "The steps were listed by rule: the loss of each ligand, the scissions of small fragments, chosen transfers of H and of ligands, and the ways to volatile products. A step outside that list may be faster. A metal complex or silane that any of our cycles doses is taken only in the pose in which it lands, even where a step makes it on the face. Some have a form that is lower by 0.2 to about 2 eV, so such a step can be far too slow. A larger ligand breaks down only by the one or two routes that a rough search with the learned potential PET-MAD found easiest, and takes H in one order. That choice matters: for one Ru precursor, adding other cycles' carbon fragments cut the growth 7 to 600 times, and the precursor's own deposition thousands of times.", "rates": "Harmonic transition-state theory, on the adsorbates' own modes less a saddle's lowest, with those under 50 cm⁻¹ raised to that, and ideal gases with their full entropy. There's no tunnelling, and equivalent paths count once. Diffusion and a molecule's landing in its adsorbed state are assumed to have no barrier. An atom joins or leaves a solid, with no barrier, as a bare adatom. On a flat face a lone one usually lies well above the solid, so the last ligand may leave more easily at a real step or island. A metal atom can also do so with one of the face's O, as at a kink, and in a further run with one halogen. Either can give etching, which may or may not be real. Where DFT's layers of a compound film's own elements, or of Al or Zn, gather into islands, atoms also pass straight between those and the solids, which can speed etching as well as growth, though a step's values are a lone adatom's. Other atoms first have to leave theirs.", "simulation": "Our own mean-field rate equations, with 15 sites a nm² and nothing fitted to measurements, ran from the clean face for up to 100 cycles. Residues can go on building up for thousands, so even a growth that isn't marked as still changing may later fall, or stop. By-products never return, one with a metal, Si or B but no C or H leaves no faster than its vapour pressure in that functional allows (where it isn't also a reactant, and the calculated solids and 100 Pa of O2 can make it up; RPBE's is often many powers of ten above the others', and can give false etching), and the face keeps its structure. In a cycle, residues stay on top and block the face, and a solid that their chemical potentials favour is only noted. The precursor was also run by itself, on the steps that all its cycles on this face share, and once more with its metal's carbides, nitrides, oxides and phosphides free to grow and one atomic layer of the film within reach. Any carbon of its own can also become graphite, with no barrier, in a third such run, and in no other. In those three its own O, and its N except on a nitride, are crowded as its other fragments are. No other solid has a surface of its own, so the model can miss the growth of an oxide that ends a real window. The cycles ended sooner only where they repeated exactly, or were very slow to integrate. Any others are marked as still changing if their deposit varied by over 5% plus 0.005 atoms a nm² in the last 30, unless they swing. A swing's mean can depend on the time steps. Bare foreign adatoms that are under 1e-20 a site name no solid, unless the face also holds islands of them, or bare carbon chains.", "crowding": "A fragment's binding weakens as in DFT's layers of it, or of one with the same two or more atoms other than H, and steeply beyond the densest, which a small cell can make too sharp for a large ligand. Any other, and NH3, is raised by the layer's spreading pressure times its van der Waals footprint, and if it's volatile by at most its binding. Any attraction in DFT's layers is left out, unless single atoms gather into islands. A gas with a calculated vapour pressure counts as volatile above 1e-4 Pa, a sharp switch that can itself start or stop the growth. Only this cycle's own layers lend their curves, so another cycle on this face may crowd the same fragment differently. A molecule that may lie on top of the layer takes almost no room, so one that evaporates slowly can pile up past a layer. A metal complex's saddle is raised as its reactants are, and any other by the mean of its two sides. There are no hydrogen bonds between unlike species, so NH3 and H2O are hindered too much. In 5678 of our rev-vdW-DF2 calculations of a fragment or a saddle in a layer of another, made after this rule was chosen, the mean rise was 0.52 eV, and 0.80 eV by this rule, whose mean error was 0.50 eV (77% of the rises' mean size). 40% of those layers were of O, CO, Cl or F, and 75% on pure metals. A full layer can jam, since a step's products need their whole size in it, which can give a false lack of growth. Growth can be very sensitive to those sizes: making one residue 7% smaller cut one cycle's a hundredfold, and giving fragments that differ only in H their own sizes, in place of one, moved some onsets by over 200 K, in several functionals alike. The model also assumes that H crowds only H, that bare metal atoms crowd only each other, that a co-reactant's own O, N, halogen, Si, B, Al or Zn species crowd only each other (but for O beside a halide or oxide precursor), and that all the rest crowd each other. In DFT's layers those groups do crowd each other. The assumption stands in for a real layer's defects and for reactions on top of it, so the groups' amounts can add up to more than a real face holds. One further run has a single group. Where a layer was calculated in two cells, and its lone fragment binds more strongly in the wider one than in the narrower, that gain is left out, as is any smaller repulsion."}, "checks_against_measurements": ["This model missed our pass mark against published processes (70% of each outcome right, and temperatures within 50 K, better than guessing their median and 75% in order). So did an earlier version, whose cases guided its changes. It ran at its own doses, on flat faces, and is fitted to no case, but wasn't built blind to any. Growth counted, self-limited or not, at any temperature that the paper tried, unless one foreign solid stayed favoured. The figures are rev-vdW-DF2's. Its new cases are too few for a pass. Of 6 processes that grew the metal, it grew it in 3, but all of those are just old cases with one more dose. In 6 that grew an oxide or a nitride, it grew no metal, but nothing else either. For 7 precursors, its temperatures of decomposition were a mean 219 K from the published ones (42% of the absolute temperature; +162 K with its sign), or 120 K (23%; +40 K) if their carbon can become graphite, against 85 K for guessing their median. Many of the published ones are only upper bounds, and one is disputed. On the old cases, which are no test of the changes, it grew the metal in 19 of the 24 that did (RPBE in 4, and rev-vdW-DF2 in 2 if every adsorbate crowds every other), and wrongly in 3 of the 11 that didn't. It was off by 78 K (16%; +58 K) in 18 lowest reported temperatures of growth, against 47 K for guessing, and by 267 K (50%; +255 K) in 8 of decomposition, or 126 K (24%; +37 K) with graphite, against 86 K. Temperatures outside 50 to 650 °C count as those ends, and without graphite 9 of the 15 precursors didn't decompose below 650 °C. Most of the processes that grew the metal burn the ligands of Ru, Rh or Ir, and none confirms the model's growth from a chloride, or of a silicide or an aluminide.", "Against the tabulated enthalpies of 26 whole reactions of 12 precursors (halides, carbonyls and RuO₄), for each molecule of precursor, the mean absolute error was 1.57 eV (47% of the mean size) in rev-vdW-DF2, 1.59 (47%) in r²SCAN+rVV10, 1.94 (57%) in optB88-vdW and 1.76 (52%) in RPBE. Every one was too far uphill in every method, so the methods' spread doesn't show this error. VASP repeated three of them in all but RPBE, and was a further 0.05 to 0.36 eV uphill (2% to 13% of the error). In rev-vdW-DF2, 93 differences between them of over 0.3 eV (5.1 on average) were 15% off, and 95% had the right sign. So rev-vdW-DF2 missed our pass mark (0.5 eV and 15%). For 3 that burn two precursors' ligands, the mean absolute error was 5.53 eV (8.9% of the mean size) in rev-vdW-DF2, 4.46 (7.1%) in r²SCAN+rVV10, 5.67 (9.1%) in optB88-vdW and 4.88 (7.8%) in RPBE. So rev-vdW-DF2 missed our pass mark (the same).", "Against 15 barriers of small molecules on Ru, Rh, Ir and NiAl, derived from measurements (three are those of functionals that match molecular beams, one of them RPBE), the mean absolute error was 0.41 eV (46% of the mean size) in rev-vdW-DF2, 0.50 (55%) in r²SCAN+rVV10, 0.35 (39%) in optB88-vdW and 0.16 (18%) in RPBE. On average rev-vdW-DF2 put the 7 from the gas 0.56 eV (77%) too low, the 5 splittings on the surface 0.29 eV (31%) too low and the 3 recombinations 0.28 eV (22%) too high. In rev-vdW-DF2, 29 differences between them of over 0.2 eV (0.87 on average) were 58% off, and 86% had the right sign. So rev-vdW-DF2 missed our pass mark (0.2 eV and 25%, with differences under 50% off and 85% right in sign). RPBE met it. Trends between faces are barely tested. No measured case had a halogen, a precursor or a large ligand, or was on Mo or a silicide.", "Against 9 binding energies of H, O and small molecules on Ru, Rh and Ir, derived from measurements, the mean absolute error was 0.33 eV (29% of the mean size) in rev-vdW-DF2, 0.49 (43%) in r²SCAN+rVV10, 0.33 (29%) in optB88-vdW and 0.29 (25%) in RPBE. In rev-vdW-DF2, all of them were too strong. RPBE's error is mostly that of NH₃ and two alkanes, which it binds too weakly or not at all. In rev-vdW-DF2, 7 differences between them of over 0.2 eV (0.61 on average) were 25% off, and 100% had the right sign. So rev-vdW-DF2 missed our pass mark (0.2 eV and 25%, with differences under 50% off and 85% right in sign). Trends between faces are barely tested. No measured case had a halogen, a precursor or a large ligand, or was on Mo or a compound."], "this_network": {"fragments": 59, "steps": {"with a saddle": 117, "with an estimated top": 3, "left out for want of a value": 1}, "layers": 11, "left_out": ["CH2* + O* → CH* + OH*"]}, "how_steps_are_given": "Each functional's list is the reaction energy and the barrier (electronic, in eV), and log10 of the rate constant per second at 200, 300 and 400 °C. All are for the bare face, and count from reactants that lie apart, so crowding changes them. A rate is the constant times each reactant's coverage, and a landing's is for one site at its dose's pressure. The bonds and the prefactor are rev-vdW-DF2's, and the prefactor goes with the electronic barrier at 300 °C. The lists of fastest steps rank only scissions, chosen transfers and desorption, and not additions or most other reverse steps, which may be faster.", "cycle": {"simulation": "rev-vdW-DF2's at 275 °C", "outcome": "self-limited growth", "its last cycle's balance for each Rh atom, to two figures, without traces but with side reactions, which an endless supply of gas can make huge": "Rh(CH2CHCH2)3(g) + 27 CH3OH(g) + 15 O2(g) → Rh(s) + 15 CO2(g) + 21 CO(g) + 56 H2(g) + 5.1 H2O(g)", "route": "One closed route along that cycle's net flows, for one unit of Rh. Others run beside it, so its net reaction needn't be the balance. On balance this route takes up no CH3OH.", "net": {"reaction": "Rh(CH2CHCH2)3(g) + 9 O2(g) → Rh(s) + 9 CO2(g) + 15/2 H2(g)", "electronic energy, and free energy at 200, 300 and 400 °C with each gas at 1 bar, in eV": {"rev-vdW-DF2": [-36.24, -40.72, -41.43, -42.17], "r²SCAN+rVV10": [-35.28, -39.76, -40.47, -41.21], "optB88-vdW": [-36.45, -40.92, -41.64, -42.37], "RPBE": [-35.82, -40.3, -41.01, -41.75]}, "agreement": "The functionals agree on the sign at 300 °C, where they differ by up to 1.17 eV, or 3% of its mean size.", "by_other_methods": {"about": "Enthalpy at 298 K, partly from measurement. The gases and the solid's free atoms are in each method, in Gaussians, with rev-vdW-DF2's vibrations. The atoms condense by their elements' measured enthalpies of sublimation (CRC Handbook, 2000), and a compound forms from its elements in rev-vdW-DF2. It has no spin–orbit coupling, whose lowering of a heavy atom would put deposition further downhill. No rate or simulation uses it. Against the tabulated enthalpies of 12 reductions of gaseous halides and oxides by H₂, the mean absolute error was 0.46 eV (20% of the mean size) in ωB97M-V, 0.55 (23%) in ωB97M(2) and 0.35 (15%) in CCSD(T). So ωB97M-V missed our pass mark (0.5 eV and 15%). On the 26 reactions by which the slabs' methods were checked, the mean absolute error was 0.72 eV (21% of the mean size) in ωB97M-V, 0.85 (25%) in ωB97M(2) and 0.32 (9.4%) in CCSD(T). On the 3 that burn ligands, the mean absolute error was 1.68 eV (2.7% of the mean size) in ωB97M-V, 1.68 (2.7%) in ωB97M(2) and 0.32 (2.1%) in CCSD(T) (on the 1 that gave a value). No scored case had Rh or Ir.", "enthalpy_at_25_°C_eV": {"CCSD(T)": -38.91, "ωB97M-V": -38.68, "ωB97M(2)": -38.34}}}, "doses": [{"dose": "Rh(CH2CHCH2)3", "sum": "Rh(CH2CHCH2)3(g) → Rh(s) + 3 CCHC* + 6 H2(g)", "steps": [{"step": "Rh(CH2CHCH2)3(g) → Rh(CH2CHCH2)3*", "rev-vdW-DF2": [-2.86, 0.0, 3.7, 3.7, 3.7], "r²SCAN+rVV10": [-3.39, 0.0, 3.7, 3.7, 3.7], "optB88-vdW": [-2.84, 0.0, 3.7, 3.7, 3.7], "RPBE": [-0.22, 0.0, 0.7, 0.2, -0.1]}, {"step": "Rh(CH2CHCH2)3* → Rh(CH2CHCH2)2* + CH2CHCH2*", "rev-vdW-DF2": [-0.93, 0.0, 13.0, 13.1, 13.1], "r²SCAN+rVV10": [-1.04, 0.0, 13.0, 13.1, 13.1], "optB88-vdW": [-0.96, 0.02, 13.0, 13.1, 13.1], "RPBE": [-1.23, 0.0, 13.0, 13.1, 13.1], "bonds_at_the_saddle": "Rh–C 2.63 Å", "log10_prefactor": 13.1}, {"step": "Rh(CH2CHCH2)2* → Rh(CH2CHCH2)(CH2CHCH)* + H*", "rev-vdW-DF2": [-0.5, 0.34, 9.9, 10.4, 10.7], "r²SCAN+rVV10": [-0.62, 0.27, 10.7, 11.0, 11.3], "optB88-vdW": [-0.41, 0.45, 8.8, 9.4, 9.9], "RPBE": [-0.34, 0.49, 8.4, 9.1, 9.6], "bonds_at_the_saddle": "C–H 1.39 Å", "log10_prefactor": 13.4}, {"step": "Rh(CH2CHCH2)(CH2CHCH)* → Rh(CH2CHCH2)* + CH2CHCH*", "rev-vdW-DF2": [0.38, 0.4, 9.1, 9.8, 10.4], "r²SCAN+rVV10": [0.45, 0.46, 8.5, 9.4, 10.0], "optB88-vdW": [0.4, 0.43, 8.8, 9.6, 10.2], "RPBE": [0.1, 0.2, 11.3, 11.6, 11.9], "bonds_at_the_saddle": "Rh–C 3.12 Å", "log10_prefactor": 13.4}, {"step": "Rh(CH2CHCH2)* → Rh* + CH2CHCH2*", "rev-vdW-DF2": [0.16, 0.38, 8.5, 9.1, 9.5], "r²SCAN+rVV10": [0.1, 0.34, 9.0, 9.5, 9.8], "optB88-vdW": [0.17, 0.41, 8.1, 8.8, 9.2], "RPBE": [0.56, 0.82, 3.8, 5.2, 6.2], "bonds_at_the_saddle": "Rh–C 2.18 Å", "log10_prefactor": 12.4}, {"step": "CH2CHCH2* → CH2CHCH* + H*", "times": "2", "rev-vdW-DF2": [0.06, 0.53, 8.2, 9.0, 9.5], "r²SCAN+rVV10": [0.0, 0.5, 8.6, 9.3, 9.8], "optB88-vdW": [0.17, 0.66, 6.9, 7.9, 8.6], "RPBE": [0.19, 0.68, 6.7, 7.7, 8.4], "bonds_at_the_saddle": "C–H 1.60 Å", "log10_prefactor": 13.7}, {"step": "CH2CHCH* → CH2CHC* + H*", "times": "3", "rev-vdW-DF2": [-0.22, 0.32, 10.7, 11.1, 11.4], "r²SCAN+rVV10": [-0.28, 0.3, 10.9, 11.3, 11.5], "optB88-vdW": [-0.15, 0.4, 9.9, 10.4, 10.8], "RPBE": [-0.17, 0.38, 10.1, 10.6, 11.0], "bonds_at_the_saddle": "C–H 1.57 Å", "log10_prefactor": 13.9}, {"step": "CH2CHC* → CHCHC* + H*", "times": "3", "rev-vdW-DF2": [0.02, 0.55, 8.4, 9.2, 9.8], "r²SCAN+rVV10": [-0.09, 0.49, 9.1, 9.8, 10.3], "optB88-vdW": [0.13, 0.66, 7.2, 8.2, 9.0], "RPBE": [0.15, 0.68, 7.0, 8.1, 8.9], "bonds_at_the_saddle": "C–H 1.58 Å", "log10_prefactor": 14.1}, {"step": "CHCHC* → CCHC* + H*", "times": "3", "rev-vdW-DF2": [0.23, 0.75, 6.4, 7.6, 8.4], "r²SCAN+rVV10": [0.19, 0.75, 6.4, 7.6, 8.4], "optB88-vdW": [0.32, 0.84, 5.5, 6.8, 7.8], "RPBE": [0.29, 0.81, 5.8, 7.1, 8.0], "bonds_at_the_saddle": "C–H 1.63 Å", "log10_prefactor": 14.2}, {"step": "2 H* → H2*, with no saddle by assumption", "times": "6", "note": "Many starts of H2* fell apart as they relaxed on the learned potential PET-MAD, so the simulation lets it split and rejoin with no saddle, beside any path that has one. DFT didn't test that.", "reaction_energy_eV": {"rev-vdW-DF2": 0.57, "r²SCAN+rVV10": 0.62, "optB88-vdW": 0.53, "RPBE": 0.53}}, {"step": "H2* → H2(g)", "times": "6", "rev-vdW-DF2": [0.47, 0.47, 9.4, 10.2, 10.7], "r²SCAN+rVV10": [0.65, 0.65, 7.4, 8.6, 9.3], "optB88-vdW": [0.39, 0.39, 10.3, 10.9, 11.3], "RPBE": [0.22, 0.22, 12.0, 12.3, 12.6], "log10_prefactor": 14.3}, {"step": "Rh* → Rh(s)", "reaction_energy_eV": {"rev-vdW-DF2": -1.55, "r²SCAN+rVV10": -1.62, "optB88-vdW": -1.47, "RPBE": -1.36}}]}, {"dose": "O2", "sum": "3 CCHC* + 9 O2(g) → 9 CO2(g) + 3/2 H2(g)", "steps": [{"step": "CCHC* → CHC* + C*", "times": "3", "rev-vdW-DF2": [-0.02, 1.13, 2.1, 4.2, 5.6], "r²SCAN+rVV10": [-0.18, 1.13, 2.2, 4.2, 5.6], "optB88-vdW": [0.04, 1.13, 2.2, 4.2, 5.6], "RPBE": [0.07, 1.18, 1.6, 3.7, 5.2], "bonds_at_the_saddle": "C–C 2.15 Å", "log10_prefactor": 14.1}, {"step": "O2(g) → O2*", "times": "9", "rev-vdW-DF2": [-1.7, 0.0, 5.2, 5.1, 5.1], "r²SCAN+rVV10": [-1.71, 0.0, 5.2, 5.1, 5.1], "optB88-vdW": [-1.73, 0.0, 5.2, 5.1, 5.1], "RPBE": [-0.92, 0.0, 5.2, 5.1, 5.1]}, {"step": "O2* → 2 O*", "times": "9", "rev-vdW-DF2": [-2.72, 0.09, 12.3, 12.4, 12.5], "r²SCAN+rVV10": [-2.93, 0.15, 11.6, 11.9, 12.0], "optB88-vdW": [-2.72, 0.08, 12.4, 12.5, 12.6], "RPBE": [-2.58, 0.11, 12.0, 12.2, 12.3], "bonds_at_the_saddle": "O–O 1.65 Å", "log10_prefactor": 13.2}, {"step": "CHC* + O* → CHCO*", "times": "3", "rev-vdW-DF2": [-0.22, 1.61, -4.2, -1.2, 0.9], "r²SCAN+rVV10": [-0.03, 1.78, -6.0, -2.7, -0.3], "optB88-vdW": [-0.32, 1.57, -3.7, -0.8, 1.3], "RPBE": [-0.56, 1.57, -3.8, -0.9, 1.2], "bonds_at_the_saddle": "C–O 1.90 Å", "log10_prefactor": 13.0}, {"step": "CHCO* → CO* + CH*", "times": "3", "rev-vdW-DF2": [-1.19, 0.24, 11.0, 11.4, 11.7], "r²SCAN+rVV10": [-1.33, 0.2, 11.4, 11.8, 12.0], "optB88-vdW": [-1.13, 0.32, 10.1, 10.7, 11.0], "RPBE": [-1.11, 0.31, 10.2, 10.8, 11.1], "bonds_at_the_saddle": "C–C 1.59 Å", "log10_prefactor": 13.5}, {"step": "CH* + O* → HCO*", "times": "3", "rev-vdW-DF2": [0.4, 1.68, -4.6, -1.5, 0.7], "r²SCAN+rVV10": [0.52, 1.84, -6.3, -2.9, -0.4], "optB88-vdW": [0.36, 1.69, -4.6, -1.5, 0.7], "RPBE": [0.28, 1.66, -4.4, -1.3, 0.9], "bonds_at_the_saddle": "C–O 1.81 Å", "log10_prefactor": 13.3}, {"step": "HCO* → CO* + H*", "times": "3", "rev-vdW-DF2": [-1.08, 0.34, 10.3, 10.8, 11.2], "r²SCAN+rVV10": [-1.15, 0.31, 10.7, 11.2, 11.5], "optB88-vdW": [-1.01, 0.39, 9.8, 10.4, 10.9], "RPBE": [-1.15, 0.35, 10.2, 10.8, 11.2], "bonds_at_the_saddle": "C–H 1.19 Å", "log10_prefactor": 13.9}, {"step": "C* + O* → CO*", "times": "3", "rev-vdW-DF2": [-0.96, 1.84, -6.1, -2.7, -0.3], "r²SCAN+rVV10": [-0.79, 2.03, -8.2, -4.4, -1.8], "optB88-vdW": [-1.0, 1.84, -6.1, -2.7, -0.3], "RPBE": [-1.24, 1.8, -5.7, -2.4, 0.0], "bonds_at_the_saddle": "C–O 1.86 Å", "log10_prefactor": 13.5}, {"step": "CO* + O* → CO2*", "times": "9", "rev-vdW-DF2": [0.95, 1.43, -2.1, 0.6, 2.5], "r²SCAN+rVV10": [1.12, 1.54, -3.2, -0.3, 1.7], "optB88-vdW": [0.86, 1.39, -1.6, 1.0, 2.9], "RPBE": [0.38, 1.36, -1.2, 1.3, 3.1], "bonds_at_the_saddle": "O–C 1.78 Å", "log10_prefactor": 13.2}, {"step": "CO2* → CO2(g)", "times": "9", "rev-vdW-DF2": [0.17, 0.17, 12.3, 12.4, 12.5], "r²SCAN+rVV10": [0.27, 0.27, 11.3, 11.6, 11.8], "optB88-vdW": [0.23, 0.23, 11.7, 11.9, 12.1], "RPBE": [-0.11, 0.0, 13.0, 13.1, 13.1], "log10_prefactor": 14.0}, {"step": "2 H* → H2*, with no saddle by assumption", "times": "3/2", "values": "as above"}, {"step": "H2* → H2(g)", "times": "3/2", "values": "as above"}]}]}, "competing_reactions": {"fastest_steps_of_each_reactant_and_ligand": {"Rh(CH2CHCH2)3*": [{"step": "Rh(CH2CHCH2)3* → Rh(CH2CHCH2)2* + CH2CHCH2*", "values": "as above"}, {"step": "Rh(CH2CHCH2)3* → Rh(CH2CHCH2)2(CH2CHCH)* + H*", "rev-vdW-DF2": [-0.78, 0.2, 11.9, 12.2, 12.3], "r²SCAN+rVV10": [-0.87, 0.2, 11.9, 12.1, 12.3], "optB88-vdW": [-0.7, 0.23, 11.5, 11.8, 12.0], "RPBE": [-0.73, 0.22, 11.7, 12.0, 12.2], "bonds_at_the_saddle": "C–H 1.56 Å", "log10_prefactor": 13.9}, {"step": "Rh(CH2CHCH2)3* + H* → Rh(CH2CHCH2)2* + CH3CHCH2*", "note": "Its top isn't a converged saddle, but is held where a learned potential's was.", "rev-vdW-DF2": [-0.54, 0.28, 11.2, 11.8, 12.2], "r²SCAN+rVV10": [-0.57, 0.31, 10.8, 11.5, 12.0], "optB88-vdW": [-0.65, 0.24, 11.6, 12.2, 12.6], "RPBE": [-1.05, 0.05, 13.0, 13.1, 13.1], "log10_prefactor": 14.3}, {"step": "Rh(CH2CHCH2)3* → Rh(CH2CHCH2)3(g)", "rev-vdW-DF2": [2.86, 2.86, -12.1, -6.6, -2.8], "r²SCAN+rVV10": [3.39, 3.39, -17.6, -11.2, -6.8], "optB88-vdW": [2.84, 2.84, -11.9, -6.5, -2.7], "RPBE": [0.22, 0.22, 13.0, 13.1, 13.1], "log10_prefactor": 18.5}], "O2*": [{"step": "O2* → 2 O*", "values": "as above"}, {"step": "O2* → O2(g)", "rev-vdW-DF2": [1.7, 1.7, -1.0, 2.1, 4.2], "r²SCAN+rVV10": [1.71, 1.71, -1.1, 2.0, 4.1], "optB88-vdW": [1.73, 1.73, -1.3, 1.8, 3.9], "RPBE": [0.92, 0.92, 7.3, 8.9, 10.0], "log10_prefactor": 17.0}], "CH3OH*": [{"step": "CH3OH* → CH3OH(g)", "rev-vdW-DF2": [0.66, 0.66, 9.6, 10.7, 11.4], "r²SCAN+rVV10": [0.82, 0.82, 7.9, 9.2, 10.1], "optB88-vdW": [0.7, 0.7, 9.2, 10.3, 11.1], "RPBE": [0.03, 0.03, 13.0, 13.1, 13.1], "log10_prefactor": 16.5}, {"step": "CH3OH* → CH2OH* + H*", "rev-vdW-DF2": [-0.13, 0.68, 6.4, 7.4, 8.1], "r²SCAN+rVV10": [-0.22, 0.65, 6.8, 7.7, 8.4], "optB88-vdW": [-0.04, 0.79, 5.2, 6.4, 7.3], "RPBE": [0.12, 0.89, 4.1, 5.5, 6.5], "bonds_at_the_saddle": "C–H 1.47 Å", "log10_prefactor": 13.4}, {"step": "CH3OH* → CH3O* + H*", "rev-vdW-DF2": [-0.2, 0.81, 6.1, 7.2, 8.0], "r²SCAN+rVV10": [-0.3, 0.86, 5.6, 6.8, 7.7], "optB88-vdW": [-0.15, 0.85, 5.7, 6.9, 7.8], "RPBE": [0.04, 0.93, 4.8, 6.1, 7.1], "bonds_at_the_saddle": "O–H 1.56 Å", "log10_prefactor": 14.3}], "CH2CHCH2*": [{"step": "CH2CHCH2* → CH2CHCH* + H*", "values": "as above"}, {"step": "CH2CHCH2* + O* → CH2CHCH* + OH*", "rev-vdW-DF2": [0.35, 1.48, -1.2, 1.3, 3.0], "r²SCAN+rVV10": [0.28, 1.54, -1.8, 0.8, 2.6], "optB88-vdW": [0.43, 1.61, -2.6, 0.1, 2.0], "RPBE": [0.49, 1.65, -3.0, -0.2, 1.7], "bonds_at_the_saddle": "C–H 1.45 Å, H–O 1.30 Å", "log10_prefactor": 14.3}]}, "the_precursor_alone": {"about": "One dose and purge of the precursor on the clean face at 400 °C, in rev-vdW-DF2's simulation.", "gases_given_off_less_taken_up_per_nm2": {"H2(g)": 9.4, "C2H2(g)": 1.9, "Rh(CH2CHCH2)3(g)": -1.7}, "left_on_each_nm2": {"CCHC*": 3.6, "C2*": 0.53, "C*": 0.11}, "one_of_its_routes": "Rh(CH2CHCH2)3(g) → Rh(s) + 3 CCHC* + 6 H2(g)", "steps": [{"step": "Rh(CH2CHCH2)3(g) → Rh(CH2CHCH2)3*", "values": "as above"}, {"step": "Rh(CH2CHCH2)3* → Rh(CH2CHCH2)2* + CH2CHCH2*", "values": "as above"}, {"step": "Rh(CH2CHCH2)2* → Rh(CH2CHCH2)(CH2CHCH)* + H*", "values": "as above"}, {"step": "Rh(CH2CHCH2)(CH2CHCH)* → Rh(CH2CHCH2)* + CH2CHCH*", "values": "as above"}, {"step": "Rh(CH2CHCH2)* → Rh* + CH2CHCH2*", "values": "as above"}, {"step": "CH2CHCH2* → CH2CHCH* + H*", "times": "2", "values": "as above"}, {"step": "CH2CHCH* → CH2CHC* + H*", "times": "3", "values": "as above"}, {"step": "CH2CHC* → CHCHC* + H*", "times": "3", "values": "as above"}, {"step": "CHCHC* → CCHC* + H*", "times": "3", "values": "as above"}, {"step": "2 H* → H2*, with no saddle by assumption", "times": "6", "values": "as above"}, {"step": "H2* → H2(g)", "times": "6", "values": "as above"}, {"step": "Rh* → Rh(s)", "values": "as above"}]}, "by_thermodynamics": {"about": "Each reactant's most favourable overall reaction by itself or with the film, whatever its rate, among the calculated solids and this network's gases, by rev-vdW-DF2's free energy at 300 °C.", "Rh(CH2CHCH2)3": {"reaction": "Rh(CH2CHCH2)3(g) → Rh(s) + 21/4 C(s) + 15/4 CH4(g)", "electronic energy, and free energy at 200, 300 and 400 °C with each gas at 1 bar, in eV": {"rev-vdW-DF2": [-5.27, -6.95, -7.27, -7.58], "r²SCAN+rVV10": [-5.4, -7.09, -7.41, -7.71], "optB88-vdW": [-5.31, -6.99, -7.31, -7.62], "RPBE": [-4.77, -6.46, -6.78, -7.08]}, "agreement": "The functionals agree on the sign at 300 °C, where they differ by up to 0.63 eV, or 9% of its mean size."}, "O2": {"reaction": "Rh(s) + O2(g) → RhO2(s)", "electronic energy, and free energy at 200, 300 and 400 °C with each gas at 1 bar, in eV": {"rev-vdW-DF2": [-2.83, -1.84, -1.65, -1.45], "r²SCAN+rVV10": [-3.03, -2.04, -1.85, -1.66], "optB88-vdW": [-3.05, -2.07, -1.87, -1.68], "RPBE": [-1.83, -0.85, -0.65, -0.46]}, "agreement": "The functionals agree on the sign at 300 °C, where they differ by up to 1.22 eV, or 81% of its mean size."}, "CH3OH": {"reaction": "CH3OH(g) → 1/4 CO2(g) + 3/4 CH4(g) + 1/2 H2O(g)", "electronic energy, and free energy at 200, 300 and 400 °C with each gas at 1 bar, in eV": {"rev-vdW-DF2": [-0.68, -0.99, -1.04, -1.09], "r²SCAN+rVV10": [-0.7, -1.01, -1.06, -1.11], "optB88-vdW": [-0.68, -0.99, -1.04, -1.1], "RPBE": [-0.78, -1.09, -1.15, -1.2]}, "agreement": "The functionals agree on the sign at 300 °C, where they differ by up to 0.11 eV, or 10% of its mean size."}}, "decomposition_in_the_gas": {"method": "Single points in Gaussian bases in our DFT code, on PBE0-D3(BJ) structures, for the single steps that a search with the learned potential OrbMol-v2 found likeliest. Saddles have transition-state theory's rates, and bonds that break without one a ceiling, from rejoining at every collision. The rates are for 10 Pa of the vapour in 100 Pa of N2, and are forward ones alone, so less is lost where the products rejoin. Surfaces, chains and routes of several steps aren't counted, and can be far faster. Against 5 measured rates of silanes' and aluminium alkyls' eliminations at high pressure, the rates were off by a mean factor of 18.1 in ωB97M-V, 19.8 in PBE0-D3(BJ) and 86.0 in r²SCAN-D4. As free-energy barriers, in ωB97M-V, 8 differences between them of over 0.2 eV (0.68 on average) were 29% off, and 100% had the right sign. So ωB97M-V missed our pass mark (tenfold, with differences under 50% off and 85% right in sign). No transition metal's rate was checked, nor the slowing at low pressure. These rates aren't in the simulation.", "Rh(CH2CHCH2)3": {"fastest_at_400_°C": "Rh(CH2CHCH2)3 → Rh(CH2CHCH2)2 + CH2CHCH2", "doubts": ["Some of these results are doubtful; see the notes after them."], "log10 of a ceiling on the calculated channels' forward rate per second at 200, 300 and 400 °C": {"ωB97M-V": [-1.8, 1.6, 3.9], "PBE0-D3(BJ)": [-2.3, 1.6, 4.2], "r²SCAN-D4": [-3.0, 1.0, 3.7], "ωB97M(2)": [-7.4, -2.7, 0.6], "CCSD(T)": [-5.3, -1.0, 2.1]}, "notes_on_the_results": {"doubts": ["The total lacks Rh(CH2CHCH2)3 → RhH(CH2CHCH2)2 + CH2CCH2, which has no rate but may be faster.", "ωB97M-V's energy of Rh(CH2CHCH2)3 → Rh(CH2CHCH2)2 + CH2CHCH2 is 34 kJ/mol below CCSD(T)'s 261 (both electronic), so the main value is unsure.", "The energy of Rh(CH2CHCH2)3 → Rh(CH2CHCH2)2 + CH2CHCH2 by ωB97M(2) lies 51 kJ/mol outside the other functionals' 221 to 227 (all electronic). Either side may be wrong."]}}, "O2": {"fastest_at_400_°C": "O2 → 2 O", "log10 of a ceiling on the calculated channels' forward rate per second at 200, 300 and 400 °C": {"ωB97M-V": [-48.3, -38.7, -32.0], "PBE0-D3(BJ)": [-49.1, -39.4, -32.5], "r²SCAN-D4": [-51.4, -41.2, -34.1], "ωB97M(2)": [-47.9, -38.4, -31.7], "CCSD(T)": [-45.8, -36.6, -30.2]}}, "CH3OH": {"fastest_at_400_°C": "CH3OH → CH3 + OH", "log10 of a ceiling on the calculated channels' forward rate per second at 200, 300 and 400 °C": {"ωB97M-V": [-27.2, -20.1, -15.0], "PBE0-D3(BJ)": [-26.3, -19.3, -14.4], "r²SCAN-D4": [-24.5, -17.9, -13.2], "ωB97M(2)": [-27.5, -20.3, -15.2], "CCSD(T)": [-26.8, -19.7, -14.8]}}}}, "simulated_growth": {"about": "Simulated every 25 °C. Growth is the metal's atoms a nm² in the last cycle, and counts from 0.15. It's unlimited, as in chemical vapour deposition, if it's over 30 or if a dose of the precursor by itself still deposits over a quarter as much after 200 to 1,900 s of it, on the shared steps, which lack any traps or routes that this cycle's add. That deposit may then still be changing, by tenfold or more. What one reactant deposits otherwise is named at about that share, and etching is a net loss of the metal. Such rates assume an endless supply of gas. Self-limited growth needn't be saturated, since the cycle may clear the residues that stop a reactant by itself. A window is where growth is self-limited, the metal's share of the deposit is within 9 at.% of the film's, the precursor doesn't go on depositing with its residues, and no foreign solid is named. One is named only if it's favoured at the end of every dose (in unlimited growth, of the precursor's), among the elements and the incomplete set of compounds, nearly all binary, that were calculated. The face also has to hold over one atom a nm² of each of its foreign elements, even if only in whole ligands, so a solid may be favoured within a window too. Of several, the one that gains most for each of its atoms is named, though another may be more stable. Where the cycles swing, and no solid passes that test in all of them, one that passes it in over half of them is named. Wherever growth passed those tests as self-limited, up to five cycles were also run with the precursor's dose 100 times as long, and likewise with that of any co-reactant with Al or Zn. The precursor's part of a deposit is its metal, and that co-reactant's is all the rest. Unless that part was then under 4.5 atoms a nm², or under 7.5 times the usual growth, whole runs followed with the dose 10 and 100 times as long, and one that swings gives its mean. A rise from one length to the next is steep if each usual dose's length adds over 0.15 atoms a nm², and over a quarter of the usual growth. Growth doesn't count as self-limited where that part passes 45 atoms a nm² (80 for the precursor on a metal, with a co-reactant of Si or B, or with one of Al or Zn where the precursor alone deposits under 0.15) with or after a steep rise, even if it then levels off. Where the hundredfold dose gave under 45, but over 13.5 and over 22.5 times the usual growth, a dose 1,000 times as long was run too, which counts only if its own rise is steep. All those runs start from the clean face, which a longer dose can poison sooner, so a rise can be missed. The amounts are given up to 400 °C, and not for the further runs. All four functionals put every checked deposition from a halide, a carbonyl or RuO4 too far uphill, by about half of its enthalpy's mean size, so a lack of growth, or etching, may be false even where they agree.", "doubt": "Its outcome depends on steps whose tops weren't found. As the precursor lands, a ligand already lets go of much of its hold on the metal, so its binding includes that, and its first barriers aren't those of the whole molecule. Whether a search finds such a form is partly chance, and can make similar precursors' binding differ by over 2 eV. The precursor's carbon has no sink in the model's main runs, so any that stays shuts the face, and limits the growth by assumption. A lack of deposition by the precursor alone, or a window's upper end, is therefore no sign that it's stable. In the other limit, if its carbon can also become graphite with no barrier, which may be too easy, the precursor alone first goes on depositing at 175 °C in rev-vdW-DF2. Only bare C atoms and chains become graphite, so any other fragments can jam the face, and delay that by over 100 K. RhO2 leaves as fast as its vapour pressure in the model allows at 350 to 400 °C in RPBE. That rate is an upper bound, and the pressure can be several powers of ten off, so any etching, onset or end of growth there is unsure. At 150 °C in optB88-vdW the cycles don't settle, but swing, and their mean is given. Such swings need the model's uniform layer, and may not be real. Up to 400 °C the film is etched as RhO2 in only some functionals (400 °C in RPBE), so that may be their error. At 400 °C that gas's vapour pressure is about 1e-16 Pa in rev-vdW-DF2, 1e-21 Pa in r²SCAN+rVV10, 1e-17 Pa in optB88-vdW and 1e-4 Pa in RPBE. Whether rev-vdW-DF2 has a window rests on which adsorbates are assumed to crowd each other.", "rev-vdW-DF2": {"outcomes": {"50 to 125 °C": "no growth of Rh, with solid C favoured", "150 to 400 °C": "self-limited growth", "425 to 650 °C": "unlimited growth, with solid C favoured"}, "°C": [100, 150, 200, 250, 300, 350, 400], "Rh in a cycle": [0, 1.2, 1.3, 1.3, 1.4, 1.4, 1.7], "Rh from the precursor alone, with no sink for its carbon": [0, 0, 0, 0, 0.0053, 0.045, 0.34], "Rh from the precursor alone, if its residues can form solids, and its carbon graphite, with no barrier": [0, 0, 1.4, 2.3, 20, 260, 140000], "atoms a nm² in a cycle with longer doses of Rh(CH2CHCH2)3": {"375 °C": {"times as long": [1, 10, 100], "Rh": [1.5, 2.9, 17]}, "400 °C": {"times as long": [1, 10, 100, 1000], "Rh": [1.7, 5.2, 40, 390]}}, "C left in broken ligands by its first dose": [12, 12, 12, 12, 12, 12, 12], "at_125_°C_where_the_cycles_give_no_growth": {"left_on_each_nm2": {"O*": 14, "CCHC*": 4.0}, "most_limiting_step": "Rh(CH2CHCH2)* → Rh* + CH2CHCH2*, in the dose and purge of O2. Its barrier on the bare face is 0.38 eV. Made ten times faster both ways, it raises the growth a few cycles later from 4.6e-08 to 4.3e-07, the most of 44 tried that pile up no residue. Over the last 20 of 200 more cycles the mean growth is 1.1e-06 with that haste, and 1.2e-07 without. It makes a bare adatom, which real growth may not need."}}, "r²SCAN+rVV10": {"outcomes": {"50 to 150 °C": "no growth of Rh, with solid C favoured", "175 to 200 °C": "self-limited growth, with solid C favoured", "225 to 425 °C": "self-limited growth", "450 to 650 °C": "unlimited growth, with solid C favoured"}, "°C": [100, 150, 200, 250, 300, 350, 400], "Rh in a cycle": [0, 0, 1.2, 1.3, 1.4, 1.4, 1.4], "Rh from the precursor alone, with no sink for its carbon": [0, 0, 0, 0, 0, 0.01, 0.074], "Rh from the precursor alone, if its residues can form solids, and its carbon graphite, with no barrier": [0, 0, 1.4, 1.6, 7.0, 75, 140000], "C left in broken ligands by its first dose": [12, 12, 12, 12, 12, 12, 12], "at_150_°C_where_the_cycles_give_no_growth": {"left_on_each_nm2": {"O*": 14, "CCHC*": 3.9, "RhO(CH2CHCH2)*": 0.075}, "most_limiting_step": "CCHC* → CHC* + C*, in the dose and purge of CH3OH. Its barrier on the bare face is 1.13 eV. Made ten times faster both ways, it raises the growth a few cycles later from 3.3e-05 to 0.14, the most of 29 tried that pile up no residue. Over the last 20 of 200 more cycles the mean growth is 0.16 with that haste, and 7.9e-05 without."}}, "optB88-vdW": {"outcomes": {"50 to 125 °C": "no growth of Rh, with solid C favoured", "150 to 300 °C": "self-limited growth", "325 to 650 °C": "unlimited growth, with solid C favoured"}, "°C": [100, 150, 200, 250, 300, 350, 400], "Rh in a cycle": [0, 0.81, 1.3, 1.4, 1.8, 4.0, 6.9], "Rh from the precursor alone, with no sink for its carbon": [0, 0, 0, 0.029, 0.4, 2.7, 5.5], "Rh from the precursor alone, if its residues can form solids, and its carbon graphite, with no barrier": [0, 0.0058, 1.4, 3.6, 43, 470, 140000], "atoms a nm² in a cycle with longer doses of Rh(CH2CHCH2)3": {"275 °C": {"times as long": [1, 10, 100], "Rh": [1.5, 2.6, 14]}, "300 °C": {"times as long": [1, 10, 100, 1000], "Rh": [1.8, 5.4, 42, 410]}}, "where_the_layer_swings_from_cycle_to_cycle_so_that_the_last_ones'_mean_is_given": "150 °C", "C left in broken ligands by its first dose": [12, 12, 12, 12, 12, 12, 12], "at_125_°C_where_the_cycles_give_no_growth": {"left_on_each_nm2": {"O*": 14, "CCHC*": 3.9, "RhO(CH2CHCH2)*": 0.1}, "most_limiting_step": "CCHC* → CHC* + C*, in the dose and purge of CH3OH. Its barrier on the bare face is 1.13 eV. Made ten times faster both ways, it raises the growth a few cycles later from 3.8e-08 to 0.26, the most of 56 tried that pile up no residue. Over the last 20 of 200 more cycles the mean growth is 0.28 with that haste, and 9.1e-08 without."}}, "RPBE": {"outcomes": {"50 to 150 °C": "no growth of Rh, with solid C favoured", "175 to 200 °C": "self-limited growth, with solid C favoured", "225 to 375 °C": "self-limited growth", "400 to 650 °C": "etching"}, "°C": [100, 150, 200, 250, 300, 350, 400], "Rh in a cycle": [0, 0.036, 0.36, 0.51, 0.51, 0.52, -0.8], "Rh from the precursor alone, with no sink for its carbon": [0, 0, 0, 0, 0, 0.011, 0.046], "Rh from the precursor alone, if its residues can form solids, and its carbon graphite, with no barrier": [0, 1.1, 20, 34, 22, 16, 11], "C left in broken ligands by its first dose": [9.2, 7.8, 5.4, 4.3, 4.0, 3.9, 3.8], "at_150_°C_where_the_cycles_give_no_growth": {"left_on_each_nm2": {"O*": 8.0, "CCHC*": 2.4, "CH*": 1.0, "C*": 0.26}, "most_limiting_step": "CHC* + O* → CHCO*, in the dose and purge of O2. Its barrier on the bare face is 1.57 eV. Made ten times faster both ways, it raises the growth a few cycles later from 0.036 to 0.095, the most of 33 tried that pile up no residue. Over the last 20 of 200 more cycles the mean growth is 0.096 with that haste, and 0.036 without."}}, "rev-vdW-DF2, if every adsorbate crowds every other": {"50 to 175 °C": "no growth of Rh, with solid C favoured", "200 °C": "no growth of Rh, with solid RhO2 favoured", "225 to 250 °C": "self-limited growth, with solid C favoured", "275 to 400 °C": "no growth of Rh, with solid RhO2 favoured", "425 °C": "self-limited growth", "450 °C": "growth; the deposit rises steeply with a longer dose of Rh(CH2CHCH2)3, to several layers", "475 to 650 °C": "unlimited growth, with solid C favoured"}}, "one_simulated_cycle": {"about": "Cycle 3 of rev-vdW-DF2's simulation at 275 °C, on each nm². Only the largest amounts are given.", "doses": [{"dose": "Rh(CH2CHCH2)3", "gases_given_off_less_taken_up": {"H2(g)": 8.0, "CO(g)": 5.5, "Rh(CH2CHCH2)3(g)": -1.3, "C2H2(g)": 0.021}, "left_after_its_purge": {"CCHC*": 4.0}}, {"dose": "O2", "gases_given_off_less_taken_up": {"O2(g)": -20, "CO2(g)": 12, "H2O(g)": 1.9, "H2(g)": 0.14}, "left_after_its_purge": {"O*": 13}}, {"dose": "CH3OH", "gases_given_off_less_taken_up": {"H2(g)": 68, "CH3OH(g)": -36, "CO(g)": 22, "CO2(g)": 8.3, "H2O(g)": 5.0, "HCHO(g)": 0.022}, "left_after_its_purge": {"CO*": 5.5}}]}, "simulated_window_up_to_400_°C": {"rev-vdW-DF2": "150 to 400 °C", "r²SCAN+rVV10": "225 to 400 °C", "optB88-vdW": "150 to 300 °C", "RPBE": "225 to 375 °C", "agreement": "All have one, and share 225 to 300 °C.", "rev-vdW-DF2, if every adsorbate crowds every other": "none", "rev-vdW-DF2, if the steps whose tops weren't found have no barrier": "175 to 400 °C", "what the precursor's own deposition leaves of each window if its carbon can also become graphite with no barrier": {"rev-vdW-DF2": "150 °C", "r²SCAN+rVV10": "none", "optB88-vdW": "150 °C", "RPBE": "none"}, "caveat": "Within rev-vdW-DF2's window, a long dose of the precursor by itself favours solid C. It might go on decomposing on that solid, which the model can't show, so a real window may end far lower.", "solids_within_a_cycle": "At 275 °C rev-vdW-DF2 favours solid C after Rh(CH2CHCH2)3, by 1.17 eV an atom; and RhO2 after O2, by 0.39 eV an atom; and C after CH3OH, by 0.21 eV an atom. The model keeps such atoms on top, for another dose to remove, so a real film may be less pure, or that solid.", "self-limited growth, without the window's other conditions": {"rev-vdW-DF2": "150 to 400 °C", "r²SCAN+rVV10": "175 to 400 °C", "optB88-vdW": "150 to 300 °C", "RPBE": "175 to 375 °C"}}}